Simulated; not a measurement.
{"formula": "Mg5TiPt6", "space_group": "Immm", "property": "optical response and colour of a metal", "method": {"name": "r²SCAN", "program": "dft", "known_error": "In our tests on 21 metals, its reflectance near 633 nm missed the measured one by 4 percentage points in the median, but by 19 to 28 in copper, TiN and AuAl₂, and in an earlier test by 38 in VN."}, "notes": ["The spectrum is that of independent particles, without local fields or spin–orbit coupling. The free electrons' damping isn't calculated, but taken as 0.1 eV. The transitions between bands are smeared by 0.1 eV, and their lifetimes, which would smooth peaks and dips, are left out.", "A reflectance is a flat surface's at normal incidence, and the colour is that of its mirror reflection in daylight. They and ε are means over polarisations. The film is free-standing and has that mean ε, and the sunlight is AM1.5G. The sphere is far smaller than the wavelength, and a value for a range is a mean over photon energy.", "The lowest plasmon is taken as the first energy at which ε₁ rises through zero with an ε₂ under 2, or under 5 if that zero is sharp. The strongest peak of energy loss can lie far higher. Over 8 eV ε₁ often grazes zero, so the plasmon can be many eV wide, and another zero could have counted. Its energy hasn't been tested against measurement."], "structure": {"cell": {"a": 4.208, "b": 7.075, "c": 12.505}, "sites": [["Mg", "2a", 0, 0, 0], ["Mg", "4i", 0, 0, 0.3272], ["Mg", "4j", 0.5, 0, 0.1619], ["Ti", "2d", 0.5, 0, 0.5], ["Pt", "4h", 0, 0.2333, 0.5], ["Pt", "8l", 0, 0.2586, 0.1647]], "relaxed_in": "r²SCAN", "starting_structure": "a calculated one from the Alexandria database"}, "values": {"unscreened_plasma_energy_of_free_electrons_eV": 4.82, "least_unscreened_plasma_energy_over_polarisations_eV": 2.9, "polarisation_of_plasmon_and_onset": "along b", "lowest_plasmon_eV": 16.68, "interband_onset_eV": null, "reflectance_percent": {"450 nm": 57, "550 nm": 62, "633 nm": 62, "650 nm": 63}, "permittivity_at_633_nm": {"ε1": -7.6, "ε2": 22}, "interband_ε2": {"0.5 eV": 44, "0.75 eV": 48, "1 eV": 44, "1.25 eV": 39, "1.5 eV": 33, "2 eV": 22, "3 eV": 13, "5 eV": 6.2}, "plasmonic_quality_−ε1/ε2_at_633_nm": 0.34, "colour_CIELAB": {"L*": 83, "a*": -1, "b*": 4, "C*": 4}, "sunlight_absorbed_by_an_opaque_piece_percent": 35, "daylight_through_a_10_nm_film_percent": 21, "width_of_hyperbolic_range_eV": 0.0, "absorption_of_a_small_sphere_in_water_um2_per_um3": {"400 to 700 nm": 16, "700 to 1350 nm": 3.9}, "mean_interband_ε2_from_800_to_2500_nm": 42}, "ground_state": {"method": "r²SCAN", "program": "dft", "energy_above_hull_meV_per_atom": 3, "magnetic_order": "none"}, "notes_on_the_results": {"notes": ["The free electrons' plasma energy is 4.82 eV (3.9 along a, 6.8 along b and 2.9 along c). The plasmon is given for light polarised along b, where the crystal conducts best. That polarisation's ε₁ first rises through zero at 8.45 eV, but with an ε₂ of 2.7 that is too damped to count as a plasmon. With such a loss a zero counts only if its width is under a fifth of its energy, and this one's width is 3.88 eV. The lowest zero that is sharp, or has little loss, is the plasmon at 16.68 eV.", "For light polarised along b, the ε₂ of the transitions between bands is already over 1 at 0.3 eV, the lowest energy that is looked at, so no onset is given. A clear window, in which it stays under 1 just above the plasmon, is looked for only where the plasmon lies under 5 eV.", "At 633 nm, depending on the polarisation, it reflects 60% along a, 61% along b and 67% along c, a contrast of 7 points.", "The absorption of a small sphere of it in water has no strong, clear peak between 0.5 and 5 eV, but rises to 80 μm² per μm³ by 5 eV. The sphere's plasmon needs ε₁ near −3.5 and a small ε₂.", "From 0.37 eV to 1.28 eV, ε₁ is negative for one polarisation and positive for another. But to count as hyperbolic it has to be larger in size than ε₂ in both, and no such range is 0.05 eV wide. Within that stretch it comes nearest at 0.57 eV, where ε is −22 + 65i along a, −121 + 50i along b and 39 + 50i along c."]}, "run_times": {"this_property": ["r²SCAN single point with independent-particle optics (12 atoms, 324 k-points, 162-point k-mesh for the optics, 179 bands, k·p interpolation between the k-points): 4.2 min on 4 vCPUs (AMD EPYC)."]}}